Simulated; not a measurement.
{"formula": "Y2RhPt", "space_group": "P4/mmm", "property": "electric field gradients and quadrupole couplings", "method": {"name": "r²SCAN", "program": "dft", "known_error": "These runs use's own PAW data, which differ from the ground state's."}, "notes": ["The gradients are for atoms at rest. Vzz is the tensor's principal value of largest size.", "Spin–orbit coupling is left out, which can move the gradients at and beside Pt. In our tests it moved some heavy elements' by next to nothing, and Bi's in Bi₂Se₃ by over half.", "We haven't compared a gradient at Pt with measurement, so the known error doesn't cover it."], "caution": "Some of these results are doubtful; see the notes after them.", "values": {"sites": {"Y": {"Vzz_1e21_V_per_m2": -0.52, "asymmetry": 0.0}, "Rh": {"Vzz_1e21_V_per_m2": 0.42, "asymmetry": 0.0}, "Pt": {"Vzz_1e21_V_per_m2": -2.45, "asymmetry": 0.0, "Vzz_axis": "along c"}}}, "structure": {"cell": {"a": 3.44, "c": 6.939}, "sites": [["Y", "2g", 0, 0, 0.2468], ["Rh", "1c", 0.5, 0.5, 0], ["Pt", "1d", 0.5, 0.5, 0.5]], "relaxed_in": "r²SCAN", "starting_structure": "a calculated one from the Alexandria database"}, "ground_state": {"method": "r²SCAN", "program": "dft", "energy_above_hull_meV_per_atom": 37, "magnetic_order": "none"}, "notes_on_the_results": {"notes": ["By Löwdin's projections in the DFT code, Pt's d orbitals hold 9.06 electrons, and dxy + dx²−y² − (dxz + dyz)/2 − dz² is +0.02, with z along the axis of Vzz. These counts move charge from anions to cations, so they compare only between sites with like neighbours, and to about 0.03 electron. A positive imbalance makes Vzz more positive, but uneven p orbitals, which aren't counted, often outweigh it.", "The gradient at Pt is what is left of large parts that cancel.", "At Y and Rh, a coarser mesh of k-points may change the gradient by up to a quarter, or by 0.04 × 10²¹ V/m² where it is small.", "The remaining notes are on the crystal's structure and ground state.", "Another structure of this formula, one from Alexandria in space group Amm2, lies 11 meV per atom below the crystal."]}, "run_times": {"this_property": ["r²SCAN single point with electric field gradients (4 atoms, 12,288 k-points): 60 s on 4 vCPUs (Intel Xeon).", "r²SCAN single point with electric field gradients on a coarser k-mesh as a check (4 atoms, 4,624 k-points): 20 s on 4 vCPUs (Intel Xeon).", "r²SCAN single point (4 atoms, 2,560 k-points): 21 s on 4 vCPUs (Intel Xeon).", "Together these used 6.7 vCPU-minutes."]}}